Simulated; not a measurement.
{"formula": "BaAu2SnS4", "space_group": "C222_1", "property": "point defect", "of": {"defect": "S vacancy", "site": ["S", "8c", 0.2137, 0.4885, 0.3202]}, "method": {"name": "HSE06 supercell at one k-point, with the atoms held where r²SCAN+rVV10 left them after a search in PBEsol, and corrected for its size", "program": "VASP 6.6.1, with our DFT code for the band gap and the permittivities, and pydefect 0.10.1 for the correction", "known_error": "Seven anion vacancies' levels were 0.5 eV from measured ones on average."}, "caution": "Some of these results are doubtful; see the notes after them.", "structure": {"cell": {"a": 6.709, "b": 10.991, "c": 10.955}, "sites": [["Ba", "4b", 0, 0.2201, 0.25], ["Au", "8c", 0.003, 0.0932, 0.5971], ["Sn", "4a", 0.499, 0, 0], ["S", "8c", 0.2152, 0.3222, 0.0055], ["S", "8c", 0.2137, 0.4885, 0.3202]], "relaxed_in": "r²SCAN+rVV10", "starting_structure": "a calculated one from the Open Quantum Materials Database"}, "values": {"host_band_gap_eV": 1.48, "stable_charges": [0], "further_charges_may_be_stable": true, "transition_levels": []}, "ground_state": {"method": "r²SCAN+rVV10", "program": "our DFT code", "energy_above_hull_meV_per_atom": 0, "magnetic_order": "none"}, "notes_on_the_results": {"notes": ["Charges from +2 to 0 were calculated, in a supercell of 48 atoms whose images lie 11.0 Å apart. There, at one mean-value k-point, away from Γ, VASP relaxed eight defect structures with PBEsol, and then, with r²SCAN+rVV10, the best at each charge that the defect held. A relaxation stops, often at its first step in the second functional, once it is predicted to gain under 4 meV more in the first or 8 meV in the second, and that gain is counted. One that runs out of steps may have up to 50 meV left. The size correction (after Kumagai and Oba) uses a static permittivity of 9.9 to 13.0 by axis. Of two sites it is on the one that is lowest at a charge of +2, by 0.04 eV in PBEsol. Its other charges were started only there, and on another site its levels may differ.", "VASP then ran HSE06 on two of the defect's structures and on the perfect cell, with the atoms held. Those are the states that were stable in r²SCAN or might become so, and the hybrid hasn't tested any other charge. The valence-band top is the perfect cell's highest level, moved by r²SCAN's step from its k-point to the true top, and the gap of 1.5 eV is HSE06's by our DFT code. These values leave out spin–orbit coupling, which narrows the ground state's gap by 0.08 eV.", "The defect seems to be neutral at every Fermi level, with no level found in the gap. No positive state was found to be stable in the gap (though the crossing (+1/0) lies only 0.28 eV inside the valence band). No negative state was found to be stable in the gap.", "Counting from the valence-band top, the study from r²SCAN+rVV10's energies, in the same gap, has no level in the gap.", "At a charge of 0, its nearest Au (at first 2.32 Å away) moves about 0.65 Å inwards, and its nearest Sn (at first 2.44 Å away) moves about 0.4 Å inwards.", "No run was made at a negative charge, since the search stops where PBEsol shows no level of the defect's own for more electrons, so such a state isn't ruled out.", "The study in r²SCAN has these doubts, which the hybrid hasn't tested. A separate search, for the crystal's doping limits, found this defect lower, with a formation energy at the valence-band top of 2.69 eV at a charge of −1 and 3.87 eV at −2, though perhaps on another site. So a stable charge or a level may be missing or wrong here.", "The remaining notes are on the crystal's structure and ground state.", "At its size, the gap in r²SCAN+rVV10 is typically 20 to 40% too narrow, by our tests, and can be under half the real one."]}, "run_times": {"this_property": ["Our DFT code, r²SCAN single point, 2 runs (16 atoms): 16 s (32 k-points) and 35 s (108 k-points) on 4 vCPUs (AMD EPYC).", "Our DFT code, r²SCAN single point with band energies (16 atoms, 32 k-points, bands at 54 k-points): 18 s on 16 vCPUs (AMD EPYC).", "Our DFT code, r²SCAN single point with band energies, 2 runs (16 atoms): 30 s (63 k-points, bands at 4 k-points) and 47 s (32 k-points, bands at 8 k-points) on 4 vCPUs.", "Our DFT code, HSE06 single point with band energies (16 atoms, 63 k-points, bands at 1 k-point): 1.9 min on 32 vCPUs (AMD EPYC).", "Our DFT code, r²SCAN DFPT Γ-point phonons, permittivity and Born charges with their ground state (16 atoms, 75 k-points, further k-points of its own for the field's response): 2.8 min on 16 vCPUs (AMD EPYC).", "pydefect, finite-size charge corrections, 9 runs: 2 to 3 s each on 4 vCPUs, summing to 26 s.", "Its runs, timed or not, include those on the perfect crystal, and the semilocal search for the defect's structures."]}}